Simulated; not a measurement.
{"material": "amorphous Si₃₉Sb₁₉Se₃₁Te₁₁", "nominal_atomic_percent": {"Sb": 19.0, "Se": 31.0, "Si": 39.0, "Te": 11.0}, "how_its_cells_were_made": "A learned potential (a NEP) cooled 6 melts of about 100 atoms (starting temperature 1200 K) at 0.7 K/ps, under 0.3 GPa, and another, PET-MAD, annealed them. VASP, in r²SCAN+rVV10 without spin, then relaxed each glass's atoms and volume at 0 K. The melts were cooled under a load, which was chosen to bring six trial glasses near their measured densities. So fast a quench leaves more disorder than a real glass has, and the composition may really crystallise or unmix.", "cell": "Number 6 of 6. One cell's values scatter about the glass's.", "atoms_in_the_cell": {"Sb": 20, "Se": 32, "Si": 40, "Te": 11}, "structure": {"method": "A learned potential's quench, last relaxed in r²SCAN+rVV10 by our DFT code.", "cubic_cell_side_angstrom": 14.591, "positions_angstrom": {"Sb": [[12.98, 3.51, 12.12], [0.58, 13.59, 6.33], [3.92, 3.92, 1.38], [2.4, 1.49, 4.65], [3.41, 8.39, 5.51], [13.85, 7.46, 11.92], [0.92, 1.44, 14.41], [12.23, 11.44, 12.58], [13.32, 12.82, 4.28], [0.44, 8.24, 14.36], [13.56, 10.22, 1.17], [11.29, 14.54, 9.52], [3.08, 0.53, 12.24], [9.5, 2.14, 10.4], [1.33, 3.36, 2.69], [10.16, 12.06, 10.63], [13.45, 0.67, 12.56], [1.08, 5.14, 9.89], [0.87, 10.9, 4.84], [3.94, 6.8, 1.92]], "Se": [[10.72, 7.05, 1.79], [11.27, 0.73, 14.0], [12.36, 1.54, 4.83], [13.87, 12.87, 8.46], [3.29, 10.33, 0.91], [8.47, 13.83, 3.32], [7.25, 1.1, 11.56], [6.51, 3.89, 6.27], [7.03, 1.65, 0.4], [10.13, 3.23, 7.06], [8.61, 9.31, 11.53], [10.39, 6.04, 10.95], [12.54, 5.3, 5.47], [3.62, 8.57, 12.12], [0.91, 10.44, 9.9], [9.87, 10.69, 1.9], [13.71, 2.58, 8.04], [5.08, 0.25, 8.41], [1.98, 11.99, 12.71], [10.37, 8.59, 8.25], [4.96, 13.64, 0.14], [7.21, 6.68, 9.53], [8.6, 13.11, 13.9], [7.18, 4.5, 2.79], [6.23, 7.95, 2.52], [0.37, 6.92, 2.63], [13.45, 6.46, 8.98], [6.68, 10.22, 14.36], [9.73, 10.84, 5.25], [10.08, 2.28, 2.49], [12.47, 8.64, 4.9], [8.0, 13.47, 7.14]], "Si": [[2.26, 7.12, 8.71], [5.3, 14.57, 10.7], [6.47, 12.33, 13.53], [4.36, 4.72, 6.08], [10.3, 1.28, 5.85], [6.39, 2.71, 13.06], [11.36, 7.29, 12.63], [4.13, 2.91, 12.33], [2.97, 12.46, 0.13], [0.11, 5.65, 6.1], [9.18, 7.76, 10.02], [13.98, 9.51, 6.47], [6.78, 2.77, 4.27], [10.27, 13.97, 7.16], [1.32, 5.49, 4.17], [3.51, 6.11, 4.34], [12.68, 11.11, 7.59], [8.9, 10.87, 14.44], [10.62, 2.54, 12.75], [8.42, 3.25, 1.3], [5.78, 8.95, 4.55], [11.21, 9.12, 0.89], [2.23, 9.83, 13.49], [8.08, 12.41, 5.1], [2.73, 8.98, 10.04], [13.4, 9.76, 10.89], [2.84, 3.01, 6.71], [11.15, 5.83, 14.47], [8.74, 1.38, 4.12], [3.55, 1.92, 8.68], [10.47, 9.49, 13.16], [0.28, 7.54, 7.49], [9.46, 4.22, 14.02], [11.4, 12.21, 6.01], [4.13, 6.7, 7.37], [0.87, 3.99, 7.56], [5.95, 7.93, 8.08], [12.3, 3.26, 6.36], [14.13, 8.94, 3.36], [11.58, 10.19, 9.39]], "Te": [[2.74, 4.64, 13.5], [1.54, 1.03, 9.93], [1.42, 13.83, 1.55], [7.33, 5.02, 12.9], [4.45, 3.9, 10.0], [4.61, 10.08, 8.61], [13.19, 4.37, 0.26], [5.03, 1.02, 3.74], [7.51, 8.12, 6.15], [5.85, 11.48, 4.32], [5.96, 12.17, 11.07]]}}, "density": {"method": "The volume that VASP's r²SCAN+rVV10 gave after the learned potential's quench.", "known_error": "It was about 4% under the measured density in 32 chalcogenide glasses and films.", "g_per_cm3": 4.0}, "thermal_conductivity": {"method": "Calculated by the harmonic theory of Allen and Feldman, in r²SCAN+rVV10 without spin, by our plane-wave PAW DFT code. That relaxed the cell's atoms again at its volume, to 0.003 eV/Å, and found its force constants by perturbation theory, at 300 eV and Γ. They were interpolated to 4×4×4 wavevectors. The long-ranged forces of the Born charges are left out in this cell, where the filled and empty levels at that k-point, which may be a defect's, lie within 0.5 eV, and the levels there are smeared by 0.05 eV. A mode's diffusivity sums its couplings to the others by the heat flux, and we gave that sum's delta function a Gaussian's standard deviation of 0.47 meV, which is four spacings of the lower half of the modes. The modes have Bose–Einstein statistics, and the structure is frozen at every temperature. Anharmonicity, the long free paths of sound waves, any electrons' heat and a film's interfaces are left out.", "known_error": "It usually reads low, and it failed its check on changes. For about 35 chalcogenide glasses and films at room temperature, it gave a median of about 0.75 of the measured value, and 0.6 to 1.15 for eight in ten. Most bulk selenides read about 0.7, as did Ge₂Sb₂Te₅, the best-measured film, while one laboratory's films and two Te-rich glasses mostly read high. It followed the changes among bulk Ge–Ga–Se glasses, but among like tellurides it did worse than assuming none. Other temperatures are unchecked, and many such glasses soften or crystallise below 600 K.", "at_300_k_w_per_m_k": 0.145, "along_x_y_and_z_at_300_k_w_per_m_k": [0.151, 0.15, 0.133], "by_temperature_w_per_m_k": {"100 K": 0.125, "150 K": 0.135, "200 K": 0.14, "250 K": 0.143, "300 K": 0.145, "400 K": 0.147, "500 K": 0.148, "600 K": 0.148}}, "run_times": ["r²SCAN+rVV10 relaxation, perturbation theory and Allen–Feldman sums in our DFT code (103 atoms): 818 s on 16 vCPUs (AMD EPYC)."]}